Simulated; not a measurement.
{"formula": "Cs2KPa2O7", "space_group": "I4/mmm", "property": "magnetic ground state among collinear orders", "method": {"name": "r²SCAN", "program": "dft", "known_error": "On oxides and halides that come out as metals without a U in our tests, it told rightly whether a magnet has a net moment or is an antiferromagnet in 25 of 44, and gave moments to 32 of 38 that have no magnetic order. Its competing phases and elements may have used any of our builds. Put on one zero, their energies agreed within 0.13 meV per atom in nine of ten, but about one magnetic run in fifty ended in another state."}, "notes": ["The moments are spins alone, and a site's is that within a sphere whose radius is about 0.4 of its atom's shortest bond.", "A label such as O1 counts that element's sites, in the structure's order.", "The values with spin–orbit coupling rest on a further run, with no atom moved and the spins started along c. All the others leave it out.", "Few compounds of Pa have been made, so a missing competing phase is likelier than usual.", "Without a U, r²SCAN can turn an insulating oxide or halide with moments into a metal.", "r²SCAN can give a metal moments that are too large, or that the real one lacks, and can choose the wrong order."], "caution": "Some of these results are doubtful; see the notes after them.", "structure": {"cell": {"a": 4.404, "c": 23.776}, "sites": [["Cs", "4e", 0, 0, 0.1919], ["K", "2a", 0, 0, 0], ["Pa", "4e", 0, 0, 0.4089], ["O", "2b", 0, 0, 0.5], ["O", "4e", 0, 0, 0.324], ["O", "8g", 0, 0.5, 0.0888]], "relaxed_in": "r²SCAN", "starting_structure": "a calculated one from the Alexandria database"}, "values": {"magnetic_order": "ferromagnetic", "kind_of_order_is_decided_in_this_method": false, "net_moment_μB_per_formula_unit": 0.77, "magnetisation_T": 0.039, "site_moments_μB": {"Pa": 0.04, "O1": 0.12, "O2": 0.14, "O3": 0.06}, "spin_polarisation_at_fermi_level_percent": -40, "with_spin_orbit": {"net_spin_moment_μB_per_formula_unit": 0.0}, "without_it_on_the_same_k_points": {"net_spin_moment_μB_per_formula_unit": 0.71}, "list_of_orders": [{"order": "parallel spins", "energy_meV_per_magnetic_atom": 0}, {"order": "no moments", "energy_meV_per_magnetic_atom": 0.9}]}, "ground_state": {"method": "r²SCAN", "program": "dft", "energy_above_hull_meV_per_atom": 34}, "notes_on_the_results": {"notes": ["By their coarse meshes of k-points, the list's energies can be several meV off.", "The polarisation is averaged over about 0.1 eV, and is negative since it favours the minority spin.", "The magnetic order is undecided, since no order with opposed spins was tried. The values are for parallel spins.", "This is the lowest state found from two collinear starts. The list's distances and energies, per magnetic atom, are from rougher runs with fewer k-points, on the structure relaxed from parallel spins. With the two compared states relaxed and with the full k-points, the best other state lies 0.8 meV per magnetic atom higher. The atoms that count as magnetic here are 3/7 of the O.", "The ground state's Fermi level lies about 0.5 eV below a gap of about 3.2 eV, with 1 hole between them for every 12 atoms. It isn't a half-metal: the majority spin has a gap of 3.59 eV, but the Fermi level lies 0.13 eV below it.", "Its states at the Fermi level have no value with spin–orbit coupling, since the ground state and the further runs with it and without it don't all have the same net moment, which may or may not be the coupling's doing.", "The moments vanish in a run with spin–orbit coupling, so the magnetic order that is given may exist only without it."]}}